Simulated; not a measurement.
{"material": "amorphous SiO₂/largely crystalline HfO₂ with an oxide layer of 50% Ba and 50% Ta", "family": "dipole layers between amorphous silica and largely crystalline hafnia", "design": {"dopant": "Ta", "codopant": "Ba", "share": 50}, "added_cations_1e14_per_cm2": {"Ba": 3.63, "Ta": 3.63}, "method": "Learned potentials made this structure. NEP89 quenched the two films, and PET-MAD relaxed them, and then, with every mass set to 25 u, melted the middle of the stack at 5000 K, held it at 3200 K for 4.5 ps, cooled it to 1400 K in 9 ps and then to 100 K, and relaxed it. r²SCAN at 500 eV (PAW, Γ point, dipole correction) then relaxed it for up to 12 steps, towards 0.12 eV/Å. Atoms tagged 0 stayed where the potentials put them, and those tagged 2 moved as one body. The undoped stacks' and crystalline oxides' values were calculated beforehand in the DFT code, with the same PAW files. A threshold shift is the vacuum step of a blank, which is the same stack with a layer of HfO₂, less this stack's.", "check_against_measurements": "This method missed its check: for six elements, differences between mean shifts were 0.32 V off, where 0.25 was allowed and predicting no change gives 0.44. That supports a large change's direction, and not its size. The other quantities are unchecked. No measured shift was compared for Ba.", "limits": "There is no silicon channel, gate metal or fixed charge, and the layer was put at the interface by hand. The potentials have no explicit long-range electrostatics. PET-MAD's energies favour large dipoles more than r²SCAN's do, so it probably exaggerates differences between layers. The slab's free faces can set its gap. The melt's height is fixed by an assumed volume for each oxide, which the added thickness mostly repeats.", "note": "This is one small glass. Its step scatters from glass to glass by 0.6 to 1.2 V, depending on the layer, so only the mean of many is a prediction. A state's shares are as the DFT code divides it among the atoms, and another division would give other shares.", "zero_of_the_shifts": "The blank only adds HfO₂ to HfO₂, which should shift nothing, yet its vacuum step lies 0.26 ± 0.05 V from that of the stack with no layer, for an unknown cause. So the zero of these shifts is unsure by about that much, and those from the blank were mostly more negative than the measured ones.", "threshold_shift_of_all_cells_V": {"mean": -0.731, "standard_error": 0.082, "cells": 128, "mean_from_the_stack_with_no_layer": -0.466}, "r2SCAN": {"vacuum_step_hafnia_less_silica_eV": -1.235, "slab_gap_eV": 4.157, "highest_filled_state_shares": {"Si": 0.04, "O": 0.95, "Hf": 0.0, "Ta": 0.0, "Ba": 0.02}, "lowest_empty_state_shares": {"Si": 0.01, "O": 0.38, "Hf": 0.06, "Ta": 0.53, "Ba": 0.02}, "threshold_shift_V": -0.157, "largest_force_left_eV_per_angstrom": 0.072, "dopants": {"Ba": {"effective_coordination_number": 6.09, "oxygen_bond_angstrom": 2.747, "share_of_its_oxygens_on_Si": 0.57, "share_of_its_oxygens_on_Hf": 0.52}, "Ta": {"effective_coordination_number": 4.62, "oxygen_bond_angstrom": 1.907, "share_of_its_oxygens_on_Si": 0.29, "share_of_its_oxygens_on_Hf": 0.59}}, "Si_O_Si_bridges": 43, "oxygens_on_one_Si": 12, "O_O_bonds": 0}, "structure_from_the_learned_potentials": {"cell_angstrom": [10.5, 10.5, 29.0], "elements": "Si O O O O O O O O O Si Si O Si O O O O O Si O O Si Si Si O O Si O O O O O Si Si Si Si O O O Si O Si O O Si O Si O O O O O O O Si Si O O Si O Si Si O O Si O O O O O Si Hf Hf O Hf Hf O O O Hf O Hf O O O O O O O O O O O Hf Hf O O O O O O O O O O O Hf O O O Hf O Hf Hf O Hf O O Hf O Hf Hf O O Hf O O Hf O O Hf Hf O Hf O O O Hf O Hf O O Hf Ta O O Ba O O Ba O O O O O O Ba O Ta Ba O Ta Ta O O", "tags": "0100100000001111101000011001101000111101010101101010101100100110000111101112121222122222222111221122211212211212121112121222111221112121111212211111111111111111111111", "positions_angstrom": [[1.001, 0.464, 6.061], [10.34, 0.988, 10.137], [0.733, 9.462, 5.435], [10.414, 1.648, 5.72], [1.19, 9.387, 9.727], [9.079, 9.995, 8.399], [3.467, 5.588, 7.274], [7.79, 6.24, 5.073], [2.524, 7.428, 5.448], [0.857, 7.606, 7.386], [3.625, 1.691, 6.525], [9.263, 5.832, 5.656], [9.146, 1.929, 12.179], [2.422, 9.689, 10.76], [6.464, 1.95, 12.181], [7.577, 4.216, 12.293], [6.233, 7.779, 12.257], [1.061, 4.887, 7.623], [1.993, 7.475, 14.876], [0.24, 6.236, 8.016], [2.949, 3.075, 7.012], [9.174, 3.035, 7.753], [0.988, 7.881, 5.784], [9.099, 5.71, 10.257], [2.452, 3.711, 11.024], [4.939, 6.402, 5.125], [7.831, 2.153, 5.695], [0.273, 1.307, 11.741], [10.36, 6.467, 9.544], [4.55, 7.909, 7.205], [4.898, 1.621, 10.13], [6.599, 3.22, 7.753], [0.977, 0.293, 7.667], [2.572, 4.368, 7.886], [7.848, 2.788, 11.683], [0.11, 10.405, 8.993], [0.525, 5.349, 12.328], [7.382, 9.155, 10.306], [10.41, 6.859, 5.064], [2.376, 8.525, 11.91], [3.802, 6.824, 6.24], [7.77, 2.526, 10.066], [9.294, 2.764, 6.129], [8.133, 4.89, 9.286], [5.089, 1.95, 5.857], [6.822, 7.679, 10.788], [2.798, 4.11, 9.475], [7.906, 3.385, 8.73], [10.305, 10.128, 12.42], [3.947, 0.714, 7.758], [4.306, 0.949, 12.831], [9.305, 6.053, 7.28], [1.177, 2.788, 11.206], [6.349, 5.993, 7.235], [2.075, 5.114, 11.864], [4.897, 1.969, 11.703], [7.565, 9.588, 8.729], [6.233, 4.165, 5.298], [2.022, 9.934, 14.287], [6.339, 5.727, 5.628], [6.504, 0.295, 8.503], [4.851, 0.409, 9.061], [2.039, 7.2, 16.461], [2.498, 0.951, 5.613], [7.126, 8.416, 7.71], [6.422, 2.822, 6.166], [9.533, 4.225, 5.404], [8.184, 6.808, 10.988], [5.825, 7.177, 9.577], [3.871, 3.263, 11.781], [3.904, 9.812, 9.945], [5.906, 7.376, 7.94], [2.089, 2.201, 19.818], [8.935, 2.873, 19.773], [0.186, 6.877, 12.637], [8.926, 7.012, 23.508], [5.449, 8.675, 19.684], [1.922, 8.267, 21.923], [3.722, 9.634, 20.325], [1.926, 0.292, 22.118], [3.675, 9.679, 22.407], [5.425, 8.267, 21.925], [7.352, 5.539, 18.005], [0.178, 5.863, 23.931], [3.675, 3.056, 23.878], [8.925, 5.54, 22.122], [0.175, 8.302, 23.88], [5.424, 3.016, 21.922], [7.171, 3.055, 23.878], [7.175, 8.305, 23.883], [3.676, 0.616, 23.932], [0.083, 9.727, 16.685], [3.693, 4.281, 20.391], [7.998, 6.864, 16.56], [3.676, 4.427, 22.407], [0.175, 9.677, 22.41], [1.948, 3.757, 18.55], [1.823, 0.275, 18.876], [0.176, 3.054, 23.876], [7.174, 0.615, 23.936], [1.926, 3.017, 21.922], [7.201, 9.5, 20.332], [8.851, 4.073, 18.046], [3.676, 5.865, 23.934], [2.402, 8.378, 17.517], [8.924, 8.267, 21.925], [5.427, 0.291, 22.118], [10.352, 0.065, 18.546], [9.188, 6.377, 18.912], [5.424, 5.541, 22.119], [1.514, 6.471, 19.263], [7.175, 9.678, 22.412], [0.822, 1.74, 13.383], [1.927, 7.012, 23.505], [5.464, 3.236, 19.796], [3.937, 7.29, 19.578], [7.824, 2.486, 16.8], [8.924, 0.291, 22.123], [9.246, 2.37, 15.298], [5.426, 1.762, 23.505], [6.786, 7.14, 19.267], [8.925, 1.763, 23.507], [5.425, 7.012, 23.508], [7.174, 5.866, 23.932], [4.0, 1.988, 19.203], [0.711, 8.661, 13.375], [8.744, 9.062, 18.128], [0.176, 0.615, 23.932], [1.926, 1.764, 23.505], [10.401, 4.227, 20.18], [0.09, 9.082, 20.044], [2.183, 8.596, 19.509], [7.174, 4.428, 22.407], [0.06, 1.596, 20.068], [0.176, 4.428, 22.406], [9.15, 1.561, 18.053], [7.29, 4.203, 20.304], [6.737, 0.966, 15.925], [8.614, 8.026, 19.847], [1.928, 5.542, 22.115], [0.253, 5.106, 18.347], [3.671, 8.306, 23.877], [8.924, 3.016, 21.923], [3.324, 5.569, 18.902], [0.382, 3.163, 14.933], [6.893, 4.217, 16.359], [6.806, 2.32, 18.613], [3.998, 7.173, 13.234], [9.92, 4.792, 11.293], [0.393, 6.863, 16.824], [4.166, 3.191, 16.571], [9.424, 8.399, 14.631], [2.051, 0.548, 11.666], [2.95, 5.884, 16.854], [3.917, 0.737, 15.505], [5.325, 9.479, 17.84], [5.294, 4.827, 18.44], [8.005, 5.94, 13.904], [0.144, 4.57, 13.718], [9.505, 8.166, 16.521], [7.736, 10.216, 13.144], [0.467, 4.187, 16.444], [5.354, 10.199, 16.112], [2.636, 1.038, 13.811], [2.261, 2.571, 15.042], [5.678, 8.917, 14.888]]}, "structure_after_r2SCAN": {"cell_angstrom": [10.5, 10.5, 29.0], "elements": "Si O O O O O O O O O Si Si O Si O O O O O Si O O Si Si Si O O Si O O O O O Si Si Si Si O O O Si O Si O O Si O Si O O O O O O O Si Si O O Si O Si Si O O Si O O O O O Si Hf Hf O Hf Hf O O O Hf O Hf O O O O O O O O O O O Hf Hf O O O O O O O O O O O Hf O O O Hf O Hf Hf O Hf O O Hf O Hf Hf O O Hf O O Hf O O Hf Hf O Hf O O O Hf O Hf O O Hf Ta O O Ba O O Ba O O O O O O Ba O Ta Ba O Ta Ta O O", "tags": "0100100000001111101000011001101000111101010101101010101100100110000111101112121222122222222111221122211212211212121112121222111221112121111212211111111111111111111111", "positions_angstrom": [[1.001, 0.464, 6.061], [10.363, 0.96, 10.098], [0.733, 9.462, 5.435], [10.414, 1.648, 5.72], [1.218, 9.346, 9.671], [9.079, 9.995, 8.399], [3.467, 5.588, 7.274], [7.79, 6.24, 5.073], [2.524, 7.428, 5.448], [0.857, 7.606, 7.386], [3.625, 1.691, 6.525], [9.263, 5.832, 5.656], [9.192, 1.896, 12.14], [2.477, 9.629, 10.676], [6.509, 1.912, 12.149], [7.6, 4.186, 12.244], [6.264, 7.736, 12.228], [1.061, 4.887, 7.623], [2.138, 7.358, 14.633], [0.24, 6.236, 8.016], [2.949, 3.075, 7.012], [9.174, 3.035, 7.753], [0.988, 7.881, 5.784], [9.111, 5.685, 10.229], [2.497, 3.641, 10.989], [4.939, 6.402, 5.125], [7.831, 2.153, 5.695], [0.299, 1.245, 11.688], [10.364, 6.478, 9.538], [4.55, 7.909, 7.205], [4.912, 1.617, 10.088], [6.599, 3.22, 7.753], [0.977, 0.293, 7.667], [2.572, 4.368, 7.886], [7.89, 2.753, 11.656], [0.118, 10.366, 8.974], [0.536, 5.27, 12.243], [7.391, 9.139, 10.295], [10.41, 6.859, 5.064], [2.434, 8.439, 11.792], [3.802, 6.824, 6.24], [7.803, 2.495, 10.041], [9.294, 2.764, 6.129], [8.111, 4.893, 9.269], [5.089, 1.95, 5.857], [6.85, 7.656, 10.764], [2.856, 4.092, 9.46], [7.906, 3.385, 8.73], [10.348, 10.071, 12.315], [3.947, 0.714, 7.758], [4.392, 0.823, 12.73], [9.305, 6.053, 7.28], [1.228, 2.716, 11.134], [6.349, 5.993, 7.235], [2.103, 5.042, 11.817], [4.951, 1.911, 11.666], [7.565, 9.588, 8.729], [6.233, 4.165, 5.298], [2.021, 9.859, 14.216], [6.339, 5.727, 5.628], [6.504, 0.295, 8.503], [4.871, 0.397, 9.035], [2.232, 7.091, 16.22], [2.498, 0.951, 5.613], [7.126, 8.416, 7.71], [6.422, 2.822, 6.166], [9.533, 4.225, 5.404], [8.213, 6.792, 10.962], [5.832, 7.152, 9.572], [3.904, 3.197, 11.786], [3.962, 9.765, 9.891], [5.906, 7.376, 7.94], [2.292, 2.132, 19.586], [9.14, 2.765, 19.553], [0.199, 6.801, 12.513], [9.138, 6.894, 23.278], [5.658, 8.551, 19.487], [2.134, 8.148, 21.694], [3.93, 9.526, 20.101], [2.138, 0.173, 21.889], [3.887, 9.56, 22.178], [5.637, 8.148, 21.696], [7.539, 5.421, 17.818], [0.39, 5.744, 23.702], [3.887, 2.937, 23.649], [9.137, 5.421, 21.892], [0.387, 8.184, 23.651], [5.636, 2.897, 21.693], [7.383, 2.936, 23.648], [7.386, 8.186, 23.654], [3.888, 0.497, 23.702], [0.303, 9.587, 16.516], [3.882, 4.169, 20.159], [8.167, 6.76, 16.394], [3.887, 4.309, 22.178], [0.387, 9.559, 22.18], [2.167, 3.676, 18.311], [2.028, 0.172, 18.641], [0.388, 2.936, 23.647], [7.386, 0.497, 23.707], [2.138, 2.899, 21.693], [7.411, 9.392, 20.115], [9.032, 3.957, 17.845], [3.888, 5.746, 23.705], [2.633, 8.275, 17.253], [9.136, 8.148, 21.696], [5.639, 0.172, 21.888], [10.558, -0.03, 18.34], [9.4, 6.288, 18.688], [5.636, 5.423, 21.889], [1.731, 6.381, 19.01], [7.387, 9.559, 22.182], [0.889, 1.649, 13.284], [2.139, 6.893, 23.276], [5.652, 3.128, 19.577], [4.141, 7.186, 19.33], [7.97, 2.364, 16.614], [9.136, 0.172, 21.893], [9.409, 2.177, 15.169], [5.638, 1.644, 23.276], [6.993, 7.022, 19.075], [9.137, 1.644, 23.278], [5.637, 6.894, 23.278], [7.386, 5.747, 23.702], [4.194, 1.891, 18.948], [0.791, 8.586, 13.217], [8.922, 8.972, 17.93], [0.388, 0.496, 23.703], [2.138, 1.646, 23.276], [10.623, 4.116, 19.963], [0.298, 8.972, 19.817], [2.402, 8.502, 19.249], [7.386, 4.31, 22.178], [0.287, 1.506, 19.844], [0.388, 4.309, 22.177], [9.311, 1.438, 17.869], [7.488, 4.1, 20.07], [6.812, 0.886, 15.723], [8.814, 7.924, 19.636], [2.14, 5.424, 21.886], [0.447, 5.015, 18.147], [3.883, 8.187, 23.648], [9.136, 2.898, 21.694], [3.535, 5.465, 18.655], [0.494, 3.058, 14.784], [7.081, 4.113, 16.157], [6.979, 2.194, 18.412], [4.04, 6.902, 12.976], [9.951, 4.705, 11.188], [0.598, 6.751, 16.604], [4.35, 3.079, 16.331], [9.533, 8.337, 14.495], [2.126, 0.473, 11.592], [3.161, 5.782, 16.594], [3.979, 0.608, 15.366], [5.515, 9.367, 17.664], [5.484, 4.713, 18.218], [8.027, 5.969, 13.827], [0.154, 4.488, 13.616], [9.695, 8.054, 16.365], [7.806, 10.172, 13.124], [0.611, 4.084, 16.287], [5.445, 10.09, 15.95], [2.705, 0.918, 13.692], [2.387, 2.506, 14.868], [5.792, 8.815, 14.739]]}, "run_times": ["melt and quench of 2 cells with the learned potential PET-MAD, 64 runs (166 atoms): 1,967 to 9,373 s each on 4 vCPUs (AMD EPYC, Intel Xeon).", "r²SCAN relaxation, 128 runs (166 atoms): 128 to 1,095 s each on 16 vCPUs (AMD EPYC, Intel Xeon).", "HSE06 single point, 4 runs (166 atoms): 546 to 1,048 s each on 16 vCPUs (AMD EPYC, Intel Xeon)."]}